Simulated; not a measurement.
{"material": "amorphous Y₀.₇La₀.₃O₁.₀₉N₀.₂₇ on Si", "family": "amorphous insulators on silicon, germanium and other cubic channels", "design": {"channel": "Si", "host": "Y", "guest": "La", "share": 0.3, "nitrogen": 0.2}, "what": "one periodic stack of amorphous Y₀.₇La₀.₃O₁.₀₉N₀.₂₇ and Si(001), with two interfaces", "formula": "La14Y32N16O61Si88", "method": "A stack is periodic, with two abrupt interfaces on Si(001), and has no native oxide, interlayer, hydrogen or fixed charge. The insulator has just enough extra anions to take the electrons of the faces' cut bonds. The insulator was melted and quenched between the faces by the learned potential PET-MAD, with every mass set to 25 u, under restraints that keep the channel whole, its back bonds free of anions, the anions apart and the film unpolarised. Then r²SCAN relaxed it for up to about eight steps at one k-point, with the channel's inner planes held, and lined up the two sides by the potentials at their atoms. The insulator's edges are medians over 6 cells of the glass alone, which PET-MAD quenched and r²SCAN relaxed. They are from PBE0 with 1/ε∞ of exact exchange, in one snapshot of PET-MAD's zero-point and 300 K vibrations. The channel's edges are HSE06's at r²SCAN's lattice, with the valence edge raised as spin–orbit coupling raises r²SCAN's. The code is our DFT code, but for the channel's lattice and spin–orbit shift and the glass's ε∞, which are VASP's.", "check_against_measurements": {"summary": "This method failed its check, against internal photoemission from one group on 12 channels and photoemission from seven groups on silicon. Between channels, a change in the insulator's conduction edge over the channel's valence edge was 0.68 eV off (root mean square), where 0.5 was allowed and predicting no change gives 0.70. A change of insulator was 0.69 eV off for electrons, against 0.64, and 0.87 for holes, against 0.92. Without silica, both were about twice as far off as predicting no change. Against internal photoemission, the conduction edges of insulators other than silica lay 0.5 eV too low on silicon, on average, and 0.5 eV too high on germanium. Barriers for holes were 0.7 eV too high on average, and Al₂O₃'s and HfO₂'s on silicon 0.9 to 2.3 eV too high. Nine of the alloy channels weren't compared, SiGe among them. The channel's gap, which the barrier for electrons subtracts, is unchecked, as are the density, the permittivity and the bonds.", "properties": {}}, "caveats": ["The potential feels no long-range field, and it sets where the ions near the interface end up, and so the interface's dipole. Melting eight pairs again in r²SCAN moved their mean barriers by up to 0.7 eV, and the standard errors leave that out.", "A stack has a gap if r²SCAN gives it over 0.3 eV at its one k-point. The others are averaged in, and the mean is unsound if they are the majority.", "By our own rule, a cell is partly crystallised if its cations' strongest Bragg peak is over half a perfect crystal's. Glassy ones have 0.15 to 0.4 of it, and some lie between.", "The hybrid's gaps of these glasses can miss those of real films by about 2 eV either way. Silica's is 9.9 eV against a measured 8.9 (Afanas'ev and Stesmans, 2000)."], "against_photoemission": "This very pair wasn't compared. In the check's Y₂O₃ on Si, the insulator's conduction edge over the channel's valence edge is 0.13 eV below the median of 2 series of measurements (whose values span 0.4 eV), and the barrier for holes is 0.14 eV below the median of 2 series of measurements (whose values span 0.8 eV). Nitrogen moves the valence edge, and this design may miss by another amount.", "this_stack": {"electron_barrier_ev": 1.313, "hole_barrier_ev": 1.305, "r2scan_gap_at_one_k_point_ev": 0.229}, "mean_of_all_stacks": {"electron_barrier_ev": 1.374, "hole_barrier_ev": 1.248, "percent_with_a_gap": 70.0}, "partly_crystallised": false, "strongest_bragg_peak_of_the_cations": 0.295, "mean_atom_of_the_channel_faces": {"bonds_to_insulator_anions": 1.938, "bonds_to_insulator_cations": 0.0, "bonds_along_the_face": 0.0, "share_with_under_four_bonds": 0.062}, "largest_force_left_ev_angstrom": 0.032, "quench_ps": 13.8, "structure_from_learned_potential": {"lattice_angstrom": [[10.88, 0.0, 0.0], [0.0, 10.88, 0.0], [0.0, 0.0, 32.105]], "sites_fractional": [["Si", 0.9564, 0.9605, 0.4295], ["Si", 0.2454, 0.2613, 0.4111], ["Si", 0.0296, 0.5235, 0.4262], ["Si", 0.2258, 0.7428, 0.4298], ["Si", 0.5256, 0.021, 0.4242], ["Si", 0.7194, 0.2409, 0.4268], ["Si", 0.5254, 0.5538, 0.435], ["Si", 0.7429, 0.7479, 0.4202], ["Si", 0.1203, 0.3913, 0.3754], ["Si", 0.3761, 0.121, 0.3803], ["Si", 0.1116, 0.8716, 0.3838], ["Si", 0.3793, 0.643, 0.3866], ["Si", 0.6147, 0.3899, 0.3872], ["Si", 0.868, 0.1244, 0.3864], ["Si", 0.626, 0.8808, 0.379], ["Si", 0.8774, 0.6218, 0.3827], ["Si", 0.9963, 0.2467, 0.3403], ["Si", 0.2434, 0.9948, 0.3401], ["Si", 0.9977, 0.7471, 0.3388], ["Si", 0.2614, 0.5117, 0.3392], ["Si", 0.5016, 0.257, 0.3405], ["Si", 0.7536, 0.005, 0.3386], ["Si", 0.4996, 0.7534, 0.339], ["Si", 0.7486, 0.4975, 0.3409], ["Si", 0.125, 0.125, 0.2965], ["Si", 0.375, 0.375, 0.2965], ["Si", 0.125, 0.625, 0.2965], ["Si", 0.375, 0.875, 0.2965], ["Si", 0.625, 0.125, 0.2965], ["Si", 0.875, 0.375, 0.2965], ["Si", 0.625, 0.625, 0.2965], ["Si", 0.875, 0.875, 0.2965], ["Si", 0.0, 0.0, 0.2542], ["Si", 0.25, 0.25, 0.2542], ["Si", 0.0, 0.5, 0.2542], ["Si", 0.25, 0.75, 0.2542], ["Si", 0.5, 0.0, 0.2542], ["Si", 0.75, 0.25, 0.2542], ["Si", 0.5, 0.5, 0.2542], ["Si", 0.75, 0.75, 0.2542], ["Si", 0.125, 0.375, 0.2118], ["Si", 0.375, 0.125, 0.2118], ["Si", 0.125, 0.875, 0.2118], ["Si", 0.375, 0.625, 0.2118], ["Si", 0.625, 0.375, 0.2118], ["Si", 0.875, 0.125, 0.2118], ["Si", 0.625, 0.875, 0.2118], ["Si", 0.875, 0.625, 0.2118], ["Si", 0.0, 0.25, 0.1694], ["Si", 0.25, 0.0, 0.1694], ["Si", 0.0, 0.75, 0.1694], ["Si", 0.25, 0.5, 0.1694], ["Si", 0.5, 0.25, 0.1694], ["Si", 0.75, 0.0, 0.1694], ["Si", 0.5, 0.75, 0.1694], ["Si", 0.75, 0.5, 0.1694], ["Si", 0.125, 0.125, 0.1271], ["Si", 0.375, 0.375, 0.1271], ["Si", 0.125, 0.625, 0.1271], ["Si", 0.375, 0.875, 0.1271], ["Si", 0.625, 0.125, 0.1271], ["Si", 0.875, 0.375, 0.1271], ["Si", 0.625, 0.625, 0.1271], ["Si", 0.875, 0.875, 0.1271], ["Si", 0.9993, 0.0016, 0.0856], ["Si", 0.2504, 0.2509, 0.0847], ["Si", 0.0072, 0.4929, 0.084], ["Si", 0.2548, 0.7464, 0.0841], ["Si", 0.5017, 0.9994, 0.0831], ["Si", 0.7534, 0.2461, 0.0833], ["Si", 0.5014, 0.4988, 0.0847], ["Si", 0.7481, 0.7537, 0.0849], ["Si", 0.1377, 0.3744, 0.038], ["Si", 0.3765, 0.129, 0.0427], ["Si", 0.1333, 0.8827, 0.0457], ["Si", 0.3823, 0.6234, 0.0399], ["Si", 0.6224, 0.3687, 0.0426], ["Si", 0.8771, 0.1177, 0.0393], ["Si", 0.6309, 0.8804, 0.0386], ["Si", 0.8801, 0.6262, 0.0468], ["Si", 0.0321, 0.2136, 0.9999], ["Si", 0.2425, 0.0164, 0.0002], ["Si", 0.989, 0.774, 0.0083], ["Si", 0.2984, 0.4783, 0.9919], ["Si", 0.4814, 0.2633, 0.9977], ["Si", 0.7828, 0.9705, 0.9925], ["Si", 0.5295, 0.7306, 0.9981], ["Si", 0.7356, 0.5178, 0.0076], ["O", 0.511, 0.4458, 0.764], ["N", 0.8858, 0.8599, 0.9815], ["O", 0.2621, 0.819, 0.4718], ["N", 0.0032, 0.4399, 0.4693], ["Y", 0.4266, 0.7082, 0.8256], ["O", 0.7859, 0.683, 0.7404], ["Y", 0.5696, 0.258, 0.6316], ["La", 0.9737, 0.2351, 0.4966], ["O", 0.8207, 0.1648, 0.6371], ["O", 0.0014, 0.7431, 0.8044], ["O", 0.5945, 0.6181, 0.8466], ["O", 0.6163, 0.1337, 0.4396], ["O", 0.637, 0.4091, 0.8942], ["O", 0.7158, 0.9607, 0.5398], ["Y", 0.3579, 0.88, 0.7542], ["O", 0.5487, 0.1777, 0.9624], ["Y", 0.1879, 0.1337, 0.7611], ["Y", 0.6503, 0.8005, 0.7041], ["N", 0.251, 0.4259, 0.5448], ["O", 0.285, 0.1836, 0.8998], ["O", 0.8412, 0.8549, 0.4442], ["O", 0.9357, 0.931, 0.5912], ["O", 0.778, 0.4888, 0.802], ["La", 0.7488, 0.2672, 0.9299], ["Y", 0.3725, 0.1143, 0.8437], ["O", 0.5927, 0.6122, 0.557], ["O", 0.3786, 0.5367, 0.6189], ["Y", 0.073, 0.1797, 0.8919], ["La", 0.163, 0.5257, 0.6034], ["Y", 0.3235, 0.3828, 0.9002], ["O", 0.2059, 0.2401, 0.4603], ["O", 0.7456, 0.9955, 0.7206], ["O", 0.8835, 0.3777, 0.5452], ["Y", 0.4502, 0.4652, 0.5589], ["O", 0.1524, 0.9315, 0.7624], ["O", 0.6353, 0.31, 0.6954], ["Y", 0.2439, 0.0213, 0.4668], ["N", 0.2626, 0.3136, 0.7383], ["O", 0.4546, 0.2682, 0.5722], ["La", 0.6932, 0.6094, 0.9112], ["Y", 0.4587, 0.2545, 0.7309], ["O", 0.8244, 0.9497, 0.8056], ["N", 0.0844, 0.3125, 0.6302], ["O", 0.1151, 0.3867, 0.8899], ["O", 0.3296, 0.8865, 0.8333], ["O", 0.1306, 0.7361, 0.5918], ["O", 0.815, 0.7174, 0.524], ["O", 0.3105, 0.5561, 0.8515], ["La", 0.7661, 0.7232, 0.8117], ["O", 0.4485, 0.5043, 0.4765], ["O", 0.154, 0.5565, 0.6849], ["N", 0.3933, 0.3681, 0.9738], ["O", 0.4717, 0.9676, 0.4673], ["Y", 0.2432, 0.2207, 0.5713], ["N", 0.2439, 0.5429, 0.9477], ["La", 0.815, 0.5161, 0.4998], ["O", 0.7754, 0.8062, 0.8843], ["Y", 0.602, 0.4038, 0.8263], ["Y", 0.0994, 0.3632, 0.6968], ["N", 0.8957, 0.3956, 0.721], ["O", 0.4107, 0.3199, 0.836], ["Y", 0.3067, 0.4545, 0.7865], ["Y", 0.1262, 0.9026, 0.8328], ["O", 0.1338, 0.111, 0.9826], ["O", 0.73, 0.0195, 0.9466], ["O", 0.9861, 0.8093, 0.6956], ["Y", 0.2331, 0.4536, 0.4789], ["O", 0.1469, 0.7681, 0.8884], ["Y", 0.6854, 0.6078, 0.6183], ["N", 0.2263, 0.0258, 0.6158], ["O", 0.7678, 0.2952, 0.4705], ["N", 0.6441, 0.6546, 0.4498], ["N", 0.0195, 0.0054, 0.4751], ["N", 0.4385, 0.8322, 0.6916], ["O", 0.5637, 0.0437, 0.8712], ["O", 0.3142, 0.9475, 0.962], ["O", 0.7067, 0.241, 0.7783], ["O", 0.6031, 0.6064, 0.6828], ["Y", 0.2502, 0.8904, 0.5644], ["O", 0.9973, 0.9789, 0.8851], ["La", 0.0916, 0.5813, 0.8504], ["Y", 0.7007, 0.4834, 0.73], ["O", 0.798, 0.4659, 0.9646], ["La", 0.9065, 0.3229, 0.7985], ["La", 0.5091, 0.0797, 0.5352], ["O", 0.9226, 0.602, 0.9008], ["Y", 0.7448, 0.9837, 0.609], ["N", 0.4104, 0.0816, 0.7696], ["La", 0.59, 0.7785, 0.5177], ["Y", 0.037, 0.1012, 0.6205], ["Y", 0.8977, 0.8919, 0.5225], ["La", 0.6307, 0.0354, 0.7834], ["O", 0.3332, 0.6628, 0.7666], ["O", 0.0458, 0.1627, 0.5578], ["N", 0.8635, 0.2136, 0.8708], ["Y", 0.2626, 0.7443, 0.942], ["O", 0.5655, 0.8223, 0.7793], ["O", 0.157, 0.1163, 0.8279], ["Y", 0.406, 0.9956, 0.6462], ["N", 0.2975, 0.0673, 0.5276], ["O", 0.4243, 0.1784, 0.6705], ["Y", 0.8786, 0.3674, 0.6101], ["Y", 0.5198, 0.998, 0.935], ["La", 0.0058, 0.6244, 0.7366], ["Y", 0.8012, 0.015, 0.8704], ["O", 0.676, 0.4115, 0.6084], ["O", 0.4913, 0.7763, 0.9503], ["Y", 0.8057, 0.2056, 0.7064], ["O", 0.9928, 0.1364, 0.7339], ["N", 0.1456, 0.6169, 0.4419], ["Y", 0.9641, 0.7622, 0.6302], ["O", 0.0705, 0.7127, 0.9698], ["O", 0.8898, 0.5744, 0.621], ["O", 0.4484, 0.8761, 0.5649], ["O", 0.7409, 0.8052, 0.6398], ["O", 0.6356, 0.6222, 0.9879], ["La", 0.0277, 0.4838, 0.9506], ["Y", 0.9561, 0.8028, 0.9165], ["Y", 0.9429, 0.9389, 0.7447], ["O", 0.9756, 0.2624, 0.9554], ["O", 0.5681, 0.0674, 0.61], ["O", 0.0903, 0.4749, 0.789], ["La", 0.3806, 0.6204, 0.6869]]}, "structure_after_r2scan": {"lattice_angstrom": [[10.88, 0.0, 0.0], [0.0, 10.88, 0.0], [0.0, 0.0, 32.105]], "sites_fractional": [["Si", 0.951, 0.9595, 0.4291], ["Si", 0.2357, 0.2533, 0.4075], ["Si", 0.0278, 0.522, 0.4265], ["Si", 0.2244, 0.741, 0.4287], ["Si", 0.5208, 0.0218, 0.4234], ["Si", 0.7176, 0.2396, 0.4254], ["Si", 0.5229, 0.553, 0.4325], ["Si", 0.7399, 0.7479, 0.4191], ["Si", 0.1167, 0.3944, 0.3745], ["Si", 0.3744, 0.1186, 0.3782], ["Si", 0.1075, 0.8712, 0.384], ["Si", 0.3781, 0.6451, 0.3859], ["Si", 0.6141, 0.3903, 0.3867], ["Si", 0.8649, 0.1228, 0.386], ["Si", 0.6222, 0.8817, 0.3789], ["Si", 0.8757, 0.6214, 0.3829], ["Si", 0.9955, 0.2429, 0.3401], ["Si", 0.2394, 0.9918, 0.3394], ["Si", 0.9967, 0.7456, 0.3387], ["Si", 0.2627, 0.512, 0.3387], ["Si", 0.502, 0.2578, 0.3399], ["Si", 0.7516, 0.0036, 0.3383], ["Si", 0.4991, 0.753, 0.3383], ["Si", 0.7483, 0.4972, 0.3405], ["Si", 0.125, 0.125, 0.2965], ["Si", 0.375, 0.375, 0.2965], ["Si", 0.125, 0.625, 0.2965], ["Si", 0.375, 0.875, 0.2965], ["Si", 0.625, 0.125, 0.2965], ["Si", 0.875, 0.375, 0.2965], ["Si", 0.625, 0.625, 0.2965], ["Si", 0.875, 0.875, 0.2965], ["Si", 0.0, 0.0, 0.2542], ["Si", 0.25, 0.25, 0.2542], ["Si", 0.0, 0.5, 0.2542], ["Si", 0.25, 0.75, 0.2542], ["Si", 0.5, 0.0, 0.2542], ["Si", 0.75, 0.25, 0.2542], ["Si", 0.5, 0.5, 0.2542], ["Si", 0.75, 0.75, 0.2542], ["Si", 0.125, 0.375, 0.2118], ["Si", 0.375, 0.125, 0.2118], ["Si", 0.125, 0.875, 0.2118], ["Si", 0.375, 0.625, 0.2118], ["Si", 0.625, 0.375, 0.2118], ["Si", 0.875, 0.125, 0.2118], ["Si", 0.625, 0.875, 0.2118], ["Si", 0.875, 0.625, 0.2118], ["Si", 0.0, 0.25, 0.1694], ["Si", 0.25, 0.0, 0.1694], ["Si", 0.0, 0.75, 0.1694], ["Si", 0.25, 0.5, 0.1694], ["Si", 0.5, 0.25, 0.1694], ["Si", 0.75, 0.0, 0.1694], ["Si", 0.5, 0.75, 0.1694], ["Si", 0.75, 0.5, 0.1694], ["Si", 0.125, 0.125, 0.1271], ["Si", 0.375, 0.375, 0.1271], ["Si", 0.125, 0.625, 0.1271], ["Si", 0.375, 0.875, 0.1271], ["Si", 0.625, 0.125, 0.1271], ["Si", 0.875, 0.375, 0.1271], ["Si", 0.625, 0.625, 0.1271], ["Si", 0.875, 0.875, 0.1271], ["Si", 0.9993, 0.001, 0.0857], ["Si", 0.2504, 0.2499, 0.0847], ["Si", 0.0069, 0.4923, 0.0841], ["Si", 0.2546, 0.7459, 0.0843], ["Si", 0.5019, 0.9982, 0.0833], ["Si", 0.7531, 0.246, 0.0835], ["Si", 0.501, 0.4983, 0.0847], ["Si", 0.7481, 0.7527, 0.0849], ["Si", 0.1359, 0.3723, 0.0378], ["Si", 0.3751, 0.1257, 0.0431], ["Si", 0.1307, 0.8791, 0.046], ["Si", 0.3779, 0.6202, 0.0397], ["Si", 0.6196, 0.3654, 0.0427], ["Si", 0.8743, 0.1156, 0.0394], ["Si", 0.6289, 0.8782, 0.0383], ["Si", 0.8786, 0.6237, 0.0466], ["Si", 0.0295, 0.2102, 0.0001], ["Si", 0.2398, 0.0131, 0.0008], ["Si", 0.9861, 0.7714, 0.008], ["Si", 0.2932, 0.4738, 0.9919], ["Si", 0.4782, 0.2597, 0.9976], ["Si", 0.7805, 0.9681, 0.9924], ["Si", 0.5264, 0.7263, 0.9986], ["Si", 0.733, 0.5143, 0.0079], ["O", 0.5035, 0.4395, 0.7649], ["N", 0.8837, 0.8581, 0.9815], ["O", 0.261, 0.814, 0.4713], ["N", 0.0024, 0.4393, 0.4701], ["Y", 0.4218, 0.7004, 0.8253], ["O", 0.7805, 0.6766, 0.7409], ["Y", 0.5696, 0.2427, 0.6328], ["La", 0.9695, 0.2333, 0.4974], ["O", 0.803, 0.1609, 0.6368], ["O", 0.9947, 0.736, 0.8051], ["O", 0.5891, 0.6101, 0.8465], ["O", 0.6142, 0.1328, 0.4375], ["O", 0.6273, 0.4038, 0.8953], ["O", 0.7064, 0.9547, 0.5407], ["Y", 0.3493, 0.8725, 0.7549], ["O", 0.5455, 0.1745, 0.9622], ["Y", 0.1815, 0.1264, 0.762], ["Y", 0.6422, 0.7919, 0.7049], ["N", 0.249, 0.4181, 0.5455], ["O", 0.2794, 0.1767, 0.9003], ["O", 0.837, 0.8536, 0.4433], ["O", 0.9261, 0.9243, 0.5924], ["O", 0.771, 0.4803, 0.802], ["La", 0.7434, 0.2625, 0.9305], ["Y", 0.3674, 0.1061, 0.8444], ["O", 0.5849, 0.6055, 0.5568], ["O", 0.3715, 0.5275, 0.6205], ["Y", 0.0697, 0.1737, 0.8925], ["La", 0.1561, 0.5182, 0.6038], ["Y", 0.3201, 0.3761, 0.9005], ["O", 0.2145, 0.2411, 0.4571], ["O", 0.7397, 0.987, 0.7198], ["O", 0.876, 0.3725, 0.5456], ["Y", 0.4488, 0.4538, 0.5629], ["O", 0.1446, 0.925, 0.7628], ["O", 0.6289, 0.3045, 0.6959], ["Y", 0.2373, 0.0141, 0.4677], ["N", 0.2553, 0.3057, 0.7388], ["O", 0.4477, 0.2553, 0.5746], ["La", 0.6864, 0.6046, 0.9115], ["Y", 0.4514, 0.2474, 0.7313], ["O", 0.8165, 0.9423, 0.8055], ["N", 0.0726, 0.3046, 0.63], ["O", 0.1113, 0.3795, 0.8896], ["O", 0.3235, 0.8774, 0.8325], ["O", 0.1181, 0.7271, 0.5903], ["O", 0.8091, 0.7161, 0.5232], ["O", 0.3078, 0.5471, 0.8513], ["La", 0.7609, 0.7163, 0.8119], ["O", 0.443, 0.5011, 0.4728], ["O", 0.1453, 0.5467, 0.6845], ["N", 0.388, 0.3631, 0.9743], ["O", 0.4649, 0.9697, 0.4663], ["Y", 0.2366, 0.2128, 0.5731], ["N", 0.2397, 0.5384, 0.9472], ["La", 0.811, 0.5133, 0.4999], ["O", 0.7678, 0.8016, 0.8847], ["Y", 0.5955, 0.3993, 0.8277], ["Y", 0.0911, 0.3532, 0.6968], ["N", 0.8892, 0.391, 0.7198], ["O", 0.4059, 0.3102, 0.8363], ["Y", 0.301, 0.4447, 0.7873], ["Y", 0.1197, 0.896, 0.833], ["O", 0.1315, 0.1076, 0.983], ["O", 0.7271, 0.0171, 0.9466], ["O", 0.9789, 0.8019, 0.6952], ["Y", 0.2311, 0.4529, 0.4804], ["O", 0.1422, 0.7633, 0.8885], ["Y", 0.6751, 0.6005, 0.6188], ["N", 0.2174, 0.0201, 0.616], ["O", 0.7672, 0.2926, 0.4691], ["N", 0.6414, 0.6529, 0.4479], ["N", 0.0131, 0.0045, 0.4747], ["N", 0.4307, 0.8242, 0.6923], ["O", 0.5579, 0.0368, 0.8722], ["O", 0.3107, 0.9436, 0.9625], ["O", 0.7041, 0.2304, 0.7765], ["O", 0.5963, 0.5986, 0.6838], ["Y", 0.2395, 0.884, 0.565], ["O", 0.9902, 0.9734, 0.8848], ["La", 0.0889, 0.5747, 0.851], ["Y", 0.6941, 0.4757, 0.7308], ["O", 0.7936, 0.4616, 0.9647], ["La", 0.9006, 0.3148, 0.8003], ["La", 0.4991, 0.07, 0.5366], ["O", 0.9159, 0.5965, 0.9004], ["Y", 0.7356, 0.9738, 0.6101], ["N", 0.4012, 0.0741, 0.77], ["La", 0.5825, 0.7703, 0.5173], ["Y", 0.0272, 0.0941, 0.6204], ["Y", 0.8905, 0.8913, 0.5233], ["La", 0.6241, 0.0267, 0.7824], ["O", 0.3239, 0.6546, 0.7671], ["O", 0.0373, 0.1518, 0.5578], ["N", 0.8559, 0.2092, 0.8703], ["Y", 0.2578, 0.7392, 0.9426], ["O", 0.5588, 0.813, 0.7791], ["O", 0.1515, 0.1087, 0.8287], ["Y", 0.3959, 0.9869, 0.6474], ["N", 0.2871, 0.0615, 0.5282], ["O", 0.4212, 0.1685, 0.6713], ["Y", 0.868, 0.3611, 0.6106], ["Y", 0.5165, 0.9922, 0.9363], ["La", 0.9997, 0.6151, 0.7371], ["Y", 0.7931, 0.0096, 0.8703], ["O", 0.6612, 0.4045, 0.6074], ["O", 0.4874, 0.769, 0.9506], ["Y", 0.799, 0.2, 0.7076], ["O", 0.9871, 0.1287, 0.7335], ["N", 0.1461, 0.6138, 0.4404], ["Y", 0.9543, 0.7538, 0.6302], ["O", 0.0664, 0.7096, 0.9694], ["O", 0.8783, 0.5666, 0.6206], ["O", 0.4366, 0.8668, 0.5634], ["O", 0.7328, 0.7948, 0.64], ["O", 0.6336, 0.6193, 0.9885], ["La", 0.0228, 0.4802, 0.9504], ["Y", 0.95, 0.7978, 0.9161], ["Y", 0.9357, 0.9308, 0.7443], ["O", 0.9729, 0.2581, 0.9555], ["O", 0.5576, 0.0515, 0.6111], ["O", 0.083, 0.4681, 0.7898], ["La", 0.3742, 0.6105, 0.6888]]}, "definitions": "The barrier for holes is the channel's valence edge less the insulator's, and that for electrons is the insulator's conduction edge less the channel's. By our own rule, the glass's valence edge passes over one filled level for every 20 anions, which in oxides usually puts it 0.2 to 0.7 eV under the highest, and with nitrogen can put it further. Its conduction edge passes over up to as many empty levels that are spread over fewer than ten atoms.", "run_times": ["r²SCAN and HSE06 on the channel's crystal in our DFT code (8 atoms): 26 s on 16 vCPUs (Intel Xeon).", "melt, quench and vibrations of the glass with PET-MAD, 6 runs (97 atoms): 1,737 to 1,925 s each on 4 vCPUs (AMD EPYC).", "r²SCAN relaxation of the glass in our DFT code, 6 runs (97 atoms): 160 to 676 s each on 16 vCPUs (AMD EPYC, Intel Xeon).", "levels of the glass in our DFT code, once with HSE06 and twice with dielectric-dependent PBE0, 6 runs (97 atoms): 251 to 641 s each on 16 vCPUs (AMD EPYC, Intel Xeon).", "melt and quench of the insulator on the channel with PET-MAD, 10 runs (211 atoms): 468 to 2,856 s each on 16 vCPUs (AMD EPYC, Intel Xeon).", "r²SCAN relaxation of the stack in our DFT code, 10 runs (211 atoms): 147 to 330 s each on 16 vCPUs (AMD EPYC, Intel Xeon)."]}